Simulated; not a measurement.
{"formula": "C16H20O2P2", "space_group": "P2_1/c", "property": "electric field gradients and quadrupole couplings", "method": {"name": "r²SCAN+rVV10", "program": "dft", "known_error": "In our tests on 74 crystals, 83 quadrupole couplings of various elements lay typically 10% from the measured ones, and within 25% four times in five, though small ones can be far off."}, "notes": ["The gradients are for atoms at rest. Vzz is the tensor's principal value of largest size. A coupling is the size of eQVzz/h, for the isotope's tabulated quadrupole moment Q (Stone, IAEA, INDC(NDS)-0833, 2021). A site's number counts its element's sites in the structure's order.", "Our tests had no ²H. Where water or a CH₃, NH₃ or NH₄ group turns, a measured coupling is an average, and can be far smaller.", "The remaining notes are on the crystal's structure and ground state.", "In a crystal of molecules, the gap in r²SCAN+rVV10 was typically 35 to 45% narrower than by G₀W₀ in our tests."], "structure": {"cell": {"a": 5.423, "b": 7.197, "c": 19.876, "beta": 105.22}, "sites": [["C", "4e", 0.0193, 0.1958, 0.2046], ["C", "4e", 0.0484, 0.0166, 0.8987], ["C", "4e", 0.1435, 0.1105, 0.1511], ["C", "4e", 0.2285, 0.2373, 0.6108], ["C", "4e", 0.3771, -0.0042, 0.1896], ["C", "4e", 0.3724, 0.5233, 0.0524], ["C", "4e", 0.4243, 0.3471, 0.0284], ["C", "4e", 0.451, 0.6815, 0.023], ["H", "4e", 0.0322, 0.5758, 0.5612], ["H", "4e", 0.0393, 0.5861, 0.2651], ["H", "4e", 0.1009, 0.1316, 0.8693], ["H", "4e", 0.1495, 0.7222, 0.8208], ["H", "4e", 0.1543, 0.2145, 0.7408], ["H", "4e", 0.221, 0.5598, 0.4243], ["H", "4e", 0.315, 0.6172, 0.718], ["H", "4e", 0.4168, 0.6793, 0.5392], ["H", "4e", 0.4753, 0.5647, 0.6534], ["H", "4e", 0.5126, 0.0817, 0.2271], ["P", "4e", 0.209, 0.4987, 0.1193], ["O", "4e", 0.3421, 0.2982, 0.5613]], "relaxed_in": "r²SCAN+rVV10", "starting_structure": "a measured one from the Crystallography Open Database"}, "values": {"sites": {"C1": {"Vzz_1e21_V_per_m2": 0.66, "asymmetry": 0.17}, "C2": {"Vzz_1e21_V_per_m2": 0.85, "asymmetry": 0.14}, "C3": {"Vzz_1e21_V_per_m2": 0.62, "asymmetry": 0.4}, "C4": {"Vzz_1e21_V_per_m2": -3.87, "asymmetry": 0.27}, "C5": {"Vzz_1e21_V_per_m2": 0.86, "asymmetry": 0.13}, "C6": {"Vzz_1e21_V_per_m2": 2.05, "asymmetry": 0.3}, "C7": {"Vzz_1e21_V_per_m2": -3.31, "asymmetry": 0.77}, "C8": {"Vzz_1e21_V_per_m2": 1.92, "asymmetry": 0.13}, "H1": {"Vzz_1e21_V_per_m2": 2.81, "asymmetry": 0.03, "isotope": "2H", "quadrupole_coupling_size_MHz": 0.194, "highest_NQR_line_MHz": 0.147}, "H2": {"Vzz_1e21_V_per_m2": 2.8, "asymmetry": 0.03, "isotope": "2H", "quadrupole_coupling_size_MHz": 0.194, "highest_NQR_line_MHz": 0.147}, "H3": {"Vzz_1e21_V_per_m2": 2.78, "asymmetry": 0.03, "isotope": "2H", "quadrupole_coupling_size_MHz": 0.192, "highest_NQR_line_MHz": 0.146}, "H4": {"Vzz_1e21_V_per_m2": 2.75, "asymmetry": 0.03, "isotope": "2H", "quadrupole_coupling_size_MHz": 0.19, "highest_NQR_line_MHz": 0.144}, "H5": {"Vzz_1e21_V_per_m2": 2.78, "asymmetry": 0.03, "isotope": "2H", "quadrupole_coupling_size_MHz": 0.192, "highest_NQR_line_MHz": 0.146}, "H6": {"Vzz_1e21_V_per_m2": 2.82, "asymmetry": 0.03, "isotope": "2H", "quadrupole_coupling_size_MHz": 0.195, "highest_NQR_line_MHz": 0.148}, "H7": {"Vzz_1e21_V_per_m2": 2.79, "asymmetry": 0.04, "isotope": "2H", "quadrupole_coupling_size_MHz": 0.193, "highest_NQR_line_MHz": 0.147}, "H8": {"Vzz_1e21_V_per_m2": 2.87, "asymmetry": 0.07, "isotope": "2H", "quadrupole_coupling_size_MHz": 0.199, "highest_NQR_line_MHz": 0.153}, "H9": {"Vzz_1e21_V_per_m2": 2.82, "asymmetry": 0.03, "isotope": "2H", "quadrupole_coupling_size_MHz": 0.195, "highest_NQR_line_MHz": 0.148}, "H10": {"Vzz_1e21_V_per_m2": 2.8, "asymmetry": 0.03, "isotope": "2H", "quadrupole_coupling_size_MHz": 0.193, "highest_NQR_line_MHz": 0.147}, "P": {"Vzz_1e21_V_per_m2": -9.28, "asymmetry": 0.52}, "O": {"Vzz_1e21_V_per_m2": 14.3, "asymmetry": 0.27, "Vzz_axis": "at 34° to its shortest bond (to C)", "isotope": "17O", "quadrupole_coupling_size_MHz": 8.88, "highest_NQR_line_MHz": 2.63}}}, "ground_state": {"method": "r²SCAN+rVV10", "program": "dft", "energy_above_hull_meV_per_atom": 187, "magnetic_order": "none"}, "notes_on_the_results": {"notes": ["By Löwdin's projections, O's p orbital along the axis of Vzz holds 1.28 electrons, and the two across it 1.68 each on average. These counts move charge from anions to cations, so they compare only between sites with like neighbours, and to about 0.03 electron. In our tests such counts followed large changes of a gradient, but not always those of about 10%."]}, "run_times": {"this_property": ["r²SCAN+rVV10 single point with electric field gradients (80 atoms, 60 k-points): 34 s on 16 vCPUs (Intel Xeon).", "r²SCAN+rVV10 single point (80 atoms, 60 k-points): 48 s on 16 vCPUs (Intel Xeon).", "Together these used 22 vCPU-minutes."]}}